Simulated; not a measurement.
{"formula": "Bi3SbTe6", "space_group": "R-3m", "property": "a dopant's or impurity's charge states, levels and formation energy", "of": {"defect": "interstitial Al"}, "series": ["Guests between the atoms in Bi3SbTe6 (R-3m)", "Al between the atoms in different crystals"], "results": {"r²SCAN+rVV10": {"method": {"name": "r²SCAN+rVV10 supercell at one k-point, searched from several starting structures in PBEsol, corrected for its size, and set against HSE06's band edges, with the energies of the states that are stable or nearly so from a larger supercell of 120 atoms at four k-points", "program": "VASP 6.6.1 for the supercells and the alignment of the band edges, and our DFT code for the host's permittivities, gap in HSE06 and competing phases, with our own scripts for the search, the relaxations and the size correction", "known_error": "As it's run here, against 10 measured levels of interstitials (all in Si or Ge), this method was 0.08 eV off on average, or 7% of the gap (18% at worst), where guessing mid-gap is 27% off. Any that it didn't find in the gap (2) count as at its edge. That passed our mark. For impurities of all sorts it missed our pass mark in Ge, since it lacked over a fifth of the levels and it often mistook the change from one guest to another: 29 levels were 24% of the gap off on average, and mostly too high. The tests of the method as it's run here weren't blind: the calculation, and our rules for which values count, were refined after results on those cases had been seen, though nothing was fitted to them. Formation energies were checked only for 8 interstitial 3d metals in Si, and were 0.43 eV (16%) from measured ones on average, and mostly too low.", "formation_energies": "They are VASP's, all lowered by 0.07 eV, which is our DFT code's difference from it on single points at a charge of +3, each with its own elements. That is because VASP's PAW files here are lighter."}, "values": {"host_band_gap_in_HSE06_eV": 0.7, "stable_charges": [3, 1], "further_charges_may_be_stable": true, "transition_levels": [{"charges": "+3/+1", "above_valence_band_eV": 0.38, "below_conduction_band_eV": 0.32}], "formation_energy_with_fermi_level_at_valence_band_top_eV": {"+3": 0.02, "+1": 0.78}, "formation_energy_with_fermi_level_in_mid_gap_eV": 1.06, "growth_for_these_energies": {"favours_the_defect": "most", "chemical_potentials_from_elements_at_0_K_eV": {"Al": -1.02}, "in_equilibrium_with": ["elemental Sb", "solid Sb₂Te₃ from the Materials Project", "solid Bi₂Te₃ from the Materials Project", "solid BiAl₂Te₄ (structure by analogy)"]}}, "bader_charges": {"method": "Bader's partition of r²SCAN+rVV10's density in our DFT code, on VASP's structures and spins, in units of e. They are usually much smaller than formal charges.", "by_the_cell's_charge": {"+3": {"guest": 2.01, "nearest_neighbours": [{"element": "Te", "count": 4, "mean_charge": -0.77, "in_the_perfect_crystal": -0.4}]}, "+1": {"guest": 1.87, "nearest_neighbours": [{"element": "Sb", "count": 1, "mean_charge": -0.07, "in_the_perfect_crystal": 0.58}, {"element": "Te", "count": 3, "mean_charge": -0.9, "in_the_perfect_crystal": -0.6}]}}}, "second_code": {"method": "Our DFT code repeated the stable states in r²SCAN+rVV10 as single points on VASP's structures and spins, with its own PAW files and its own energies of the elements. It then searched each for a lower electronic state, with the spin free and the atoms held. The structures, the band edges, any change in a larger supercell and any hydrogen-like estimate are taken from the first calculation, so those aren't checked.", "levels_above_valence_band": {"(+3/+1)": {"VASP_eV": 0.38, "dft_eV": 0.38, "difference_as_percent_of_the_gap": -0.4}}, "formation_energy_from_the_elements_in_mid_gap": {"VASP_eV": 0.11, "dft_eV": 0.04, "difference_as_percent": -62.6}, "search_by_charge": {"+3": "It found no state more than 0.05 eV lower.", "+1": "It found no state more than 0.05 eV lower."}}}, "HSE06": {"method": {"name": "HSE06 supercell at one k-point, with the atoms relaxed from where r²SCAN+rVV10 left them after a search in PBEsol, and corrected for its size, with r²SCAN+rVV10's changes of energy in a larger supercell of 120 atoms at four k-points", "program": "Our DFT code, after the semilocal runs in VASP 6.6.1, with our own scripts for the search, the relaxations and the size correction", "known_error": "As it's run here, against 9 measured levels of interstitials (all in Si or Ge), this method was 0.13 eV off on average, or 12% of the gap (28% at worst), where guessing mid-gap is 26% off. Any that it didn't find in the gap (2) count as at its edge. That missed our pass mark, since it lacked over a fifth of the levels. It gave no value for 1 more. For impurities of all sorts it missed our pass mark in Ge, since it lacked over a fifth of the levels and it often mistook the change from one guest to another: 30 levels were 24% of the gap off on average, and mostly too high. The tests of the method as it's run here weren't blind: the calculation, and our rules for which values count, were refined after results on those cases had been seen, though nothing was fitted to them."}, "values": {"host_band_gap_eV": 0.72, "stable_charges": null, "transition_levels": [{"charges": "+3/+1", "above_valence_band_eV": 0.4, "below_conduction_band_eV": 0.32}, {"charges": "+1/0", "above_valence_band_eV": null, "below_conduction_band_eV": null}]}}, "DD-RSH-CAM": {"method": {"name": "DD-RSH-CAM supercell at one k-point, with the atoms relaxed from where r²SCAN+rVV10 left them after a search in PBEsol, and corrected for its size, with r²SCAN+rVV10's changes of energy in a larger supercell of 120 atoms at four k-points", "program": "Our DFT code, after the semilocal runs in VASP 6.6.1, with our own scripts for the search, the relaxations and the size correction", "known_error": "As it's run here, against 9 measured levels of interstitials (all in Si or Ge), this method was 0.23 eV off on average, or 20% of the gap (54% at worst), and mostly too high, where guessing mid-gap is 26% off. Any that it didn't find in the gap (2) count as at its edge. That missed our pass mark, since it lacked over a fifth of the levels. It gave no value for 1 more. For impurities of all sorts it missed our pass mark in Ge, since it lacked over a fifth of the levels and it often mistook the change from one guest to another: 30 levels were 23% of the gap off on average, and mostly too high. The tests of the method as it's run here weren't blind: the calculation, and our rules for which values count, were refined after results on those cases had been seen, though nothing was fitted to them."}, "values": {"host_band_gap_eV": 0.56, "stable_charges": null, "transition_levels": [{"charges": "+3/+1", "above_valence_band_eV": 0.27, "below_conduction_band_eV": 0.29}, {"charges": "+1/0", "above_valence_band_eV": null, "below_conduction_band_eV": null}]}}}, "agreement": "This defect has no settled list of stable charges in HSE06 or DD-RSH-CAM, so the functionals aren't compared on those, or on whether it has donor or acceptor levels. The one level that can be compared is (+3/+1): r²SCAN+rVV10, HSE06 and DD-RSH-CAM put it 54%, 56% and 48% of the way up their gaps, and differ by 8% of the gap. Levels that aren't settled in HSE06 and DD-RSH-CAM are left out of this comparison, and may differ more. These results aren't independent: the hybrids start from r²SCAN+rVV10's structures and spins, or from each other's, and try no other charge, and r²SCAN+rVV10 takes HSE06's band edges.", "formation_energy_from_the_elements_in_mid_gap": {"about": "The guest comes from its element at 0 K, and any atom that it replaces returns to its own, so no compound limits their chemical potentials. The Fermi level is in the middle of HSE06's gap, and each method has its own lowest charge there. The elements have r²SCAN's structures and magnetic orders in each method, but for weak moments and moves worth under 0.05 eV, and any change that r²SCAN found in a larger supercell is added in each. Unless it's noted otherwise, the r²SCAN and rev-vdW-DF2 values are VASP's, shifted by our DFT code's difference from it on single points in r²SCAN. The HSE06 value comes from the same code and supercells as its levels, with no dispersion forces. The rev-vdW-DF2 value comes from single points in VASP on r²SCAN's structures and spins, at each charge within 0.5 eV of the lowest in r²SCAN. HSE06's and rev-vdW-DF2's formation energies haven't been checked against measurements.", "r²SCAN+rVV10": {"program": "VASP, shifted towards our DFT code", "charge": 3, "energy_eV": 0.04}, "HSE06": {"no_value": "It isn't settled in this method."}, "rev-vdW-DF2": {"program": "VASP, shifted towards our DFT code", "charge": 3, "energy_eV": 0.23}, "agreement": {"on_the_sign": "too near zero to tell", "spread_eV": 0.19, "spread_as_percent_of_the_mean_size": 141}}, "explaining_quantities": {"about": "These are for the first supercell, and the charges that came out stable, except those whose energy is only an estimate. Each functional relaxes from the last one's structure, and stops once it's predicted to gain under 8 meV more (16 in r²SCAN, after its first step), so distances may be a few hundredths of an Å off its own minimum, or still the last one's. One k-point can split bonds that should be equal, by as much as 6% for a soft centre in a narrow gap, and so a splitting of that size doesn't show a real distortion. A guest's move off its site may be false too. Orbitals are Kohn–Sham ones at the supercell's one k-point, which misses the band edges, and count from that functional's own valence-band top with no correction for the cell's charge, so they aren't transition levels. The nearest atoms needn't all be bonded.", "host_band_edges_on_r²SCAN+rVV10's_structure_with_the_mean_potentials_aligned": {"r²SCAN+rVV10": {"valence_band_top_eV": 0.0, "conduction_band_bottom_eV": 0.53}, "HSE06": {"valence_band_top_eV": -0.16, "conduction_band_bottom_eV": 0.54}}, "host_static_permittivity_in_r²SCAN_principal_values": [25.4, 127.7, 127.7], "r²SCAN+rVV10": {"moments_and_shares": "within VASP's atomic spheres", "by_charge": {"+3": {"nearest_atoms_Å": {"Te": [2.57, 2.62, 2.62, 2.63]}, "largest_move_of_a_host_atom_Å": 0.46, "the_cell's_moment_μB": 0, "highest_filled_orbital": {"eV": -0.43, "percent_on_the_guest": 0}, "lowest_empty_orbital": {"eV": 0.81, "percent_on_the_guest": 4}}, "+1": {"nearest_atoms_Å": {"Te": [2.65, 2.66, 2.67], "Sb": [2.67]}, "largest_move_of_a_host_atom_Å": 1.72, "the_cell's_moment_μB": 0, "highest_filled_orbital": {"eV": -0.15, "percent_on_the_guest": 0}, "lowest_empty_orbital": {"eV": 0.96, "percent_on_the_guest": 0}}}}, "HSE06": {"moments_and_shares": "Hirshfeld's and Voronoi's, in our DFT code", "by_charge": {"+3": {"is_settled": false, "nearest_atoms_Å": {"Te": [2.57, 2.62, 2.62, 2.62]}, "largest_move_of_a_host_atom_Å": 0.4, "the_cell's_moment_μB": 0, "highest_filled_orbital": {"eV": -0.4, "percent_on_the_guest": 0}, "lowest_empty_orbital": {"eV": 1.12, "percent_on_the_guest": 3}}, "+1": {"is_settled": false, "nearest_atoms_Å": {"Te": [2.65, 2.66, 2.66], "Sb": [2.68]}, "largest_move_of_a_host_atom_Å": 1.76, "the_cell's_moment_μB": 0, "highest_filled_orbital": {"eV": -0.16, "percent_on_the_guest": 1}, "lowest_empty_orbital": {"eV": 1.22, "percent_on_the_guest": 0}}}}, "DD-RSH-CAM": {"moments_and_shares": "Hirshfeld's and Voronoi's, in our DFT code", "by_charge": {"+3": {"is_settled": false, "nearest_atoms_Å": {"Te": [2.57, 2.62, 2.62, 2.62]}, "largest_move_of_a_host_atom_Å": 0.44, "the_cell's_moment_μB": 0, "highest_filled_orbital": {"eV": -0.44, "percent_on_the_guest": 0}, "lowest_empty_orbital": {"eV": 0.9, "percent_on_the_guest": 4}}, "+1": {"is_settled": false, "nearest_atoms_Å": {"Te": [2.66, 2.66, 2.66], "Sb": [2.69]}, "largest_move_of_a_host_atom_Å": 1.76, "the_cell's_moment_μB": 0, "highest_filled_orbital": {"eV": -0.19, "percent_on_the_guest": 1}, "lowest_empty_orbital": {"eV": 1.05, "percent_on_the_guest": 1}}}}}, "structure": {"host": {"relaxed_in": "r²SCAN+rVV10", "relaxed_by": "our DFT code", "cell": {"a": 8.738, "c": 31.27}, "sites": [["Bi", "18h", 0.1658, 0.8342, 0.7317], ["Sb", "6c", 0, 0, 0.3973], ["Te", "3a", 0, 0, 0], ["Te", "6c", 0, 0, 0.2124], ["Te", "9e", 0.5, 0, 0], ["Te", "18h", 0.162, 0.838, 0.5479]], "starting_structure": "an ordered model of a disordered alloy, made by putting other elements into a structure from the Materials Project or the Crystallography Open Database and relaxing it with the learned potential PET-OMat"}, "defect_in_r²SCAN+rVV10": {"supercell_vectors_Å": [[-4.369, -2.523, -10.423], [8.738, 5.045, -10.423], [0.0, -15.135, 0.0]], "the_16_nearest_atoms_from_the_guest_by_charge_Å": {"+3": [["Te", -0.03, -0.02, 2.57], ["Te", -2.17, -1.25, -0.77], ["Te", 2.18, -1.26, -0.75], ["Te", 0.0, 2.52, -0.75], ["Bi", 2.29, 1.32, -2.53], ["Bi", -2.27, 1.3, -2.57], ["Bi", -0.01, -2.62, -2.57], ["Te", 0.04, 0.02, -4.47], ["Bi", 2.32, 1.34, 4.04], ["Te", 2.21, -3.74, 2.17], ["Te", -2.14, 3.78, 2.17], ["Te", 4.36, -0.04, 2.16], ["Bi", -0.02, -2.73, 4.03], ["Te", 2.15, 3.8, 2.16], ["Bi", -2.37, 1.35, 4.03], ["Te", -4.39, -0.07, 2.19]], "+1": [["Te", 2.12, -1.23, -1.01], ["Te", 0.0, 2.46, -1.02], ["Te", -2.13, -1.23, -1.02], ["Sb", -0.02, 0.02, 2.67], ["Bi", -2.19, 1.27, -3.16], ["Bi", 0.0, -2.53, -3.17], ["Bi", 2.24, 1.29, -3.13], ["Te", -0.03, -2.92, 2.85], ["Te", -2.58, 1.46, 2.82], ["Te", 2.57, 1.49, 2.82], ["Bi", 2.17, -3.85, 0.99], ["Bi", 2.22, 3.83, 0.97], ["Bi", 4.43, 0.01, 0.98], ["Bi", -2.25, 3.82, 0.96], ["Bi", -2.24, -3.84, 0.99], ["Bi", -4.45, -0.01, 0.96]]}}}, "notes": {"on all the methods": ["Charges from +3 to +1 were calculated, in a supercell of 60 atoms whose images lie 11.6 Å apart. There, at one mean-value k-point, away from Γ, VASP relaxed 102 defect structures with PBEsol, and then, with r²SCAN+rVV10, the best at each charge that the defect held. A relaxation stops, often at its first step in the second functional, once it is predicted to gain under 4 meV more in the first or 8 meV in the second (16 after its first step), and that gain is counted. One that runs out of steps may have up to 50 meV left. The size correction (after Kumagai and Oba) uses a static permittivity of 25 to 128 by axis. Of the structures in PBEsol, 72 began from random places, at charges of +3, +2 and +1, and two of these came to no usable end. An earlier best structure at each such charge was also relaxed further in PBEsol, towards a tolerance of 0.2 meV. Where PBEsol left other forms near the best there, the lowest few were relaxed in r²SCAN+rVV10 too. Last, three in PBEsol began from the best structure of a nearby charge. That stage, with its finds carried to nearby charges, lowered the first supercell's own state by 0.59 eV at +1.", "Only its likeliest places and some random ones were calculated, so a lower one may have been missed.", "A guest that takes a host atom's site, and leaves that atom between the others, can count as this defect too, but the search often misses such forms. The values aren't compared with those of the two as separate defects, which may cost less.", "Only the nearest neighbours are listed, so longer bonds may be left out.", "Every value leaves out spin–orbit coupling, which in r²SCAN+rVV10 narrows the host's gap by 0.46 eV (84%).", "The host was relaxed with its symmetry kept. On a coarser k-mesh that both codes took, VASP's gap with the supercell's PAW files differs from our DFT code's in HSE06 by −0.063 eV (−9.0%), and in DD-RSH-CAM by −0.051 eV (−9.0%). The conduction-band bottom is set by our DFT code's gap, so depths below it from VASP's cells would change by as much against VASP's own.", "DD-RSH-CAM's share of exact exchange comes from the electronic permittivity in r²SCAN, and wasn't made self-consistent. Fitted to the screening in the random-phase approximation on r²SCAN's bands, its inverse range is 1.16 Å⁻¹.", "Spin–orbit coupling closes the host's gap in r²SCAN, or nearly does, and may invert its bands, so that gap's change may understate how far the edges move.", "The search can still miss a lower structure. In 91 settled defects of a random sample, twelve further random starting structures at each charge that they held lowered the least energy at some Fermi level by over 0.1 eV in 11, in r²SCAN's first supercell. The median of those falls was 0.4 eV (17% of the gap), and the largest 1.9 eV. Counting unstable charges too, 27 of 424 states fell by over 0.1 eV. This record's search had one more round than was tested there, and how often that still misses a structure wasn't measured.", "To scale any error here, 0.1 eV is 14% of this crystal's gap in HSE06. The tests and other runs of ours that the methods' notes cite mostly used earlier builds of the programs."], "on r²SCAN+rVV10": ["Aligned by the mean electrostatic potential, HSE06's valence-band top lies 0.16 eV below r²SCAN+rVV10's, and its conduction-band bottom level with r²SCAN+rVV10's, whose gap is 0.53 eV with the supercell's settings. Unless it is said below, a deep level stays put while those edges move, so its depth changes by that edge's shift.", "With r²SCAN+rVV10, VASP also relaxed the states that are stable or nearly so in a larger supercell, of 120 atoms whose images lie 16.9 Å apart, and corrected them likewise. That changed their energies by +0.02 eV at +3, +0.06 eV at +2 and −0.08 eV at +1. In that cell they and the perfect crystal were last relaxed with four k-points in place of one, which by itself changed their energies by up to 0.09 eV, except that a state with a trapped or a widely spread carrier kept one, and takes that change from a state without it. The results include those changes, while the structures are the first cell's. Any other charge takes the change of the nearest one that was repeated. Counting from the valence-band top, the first cell alone gave (+3/+1) at 0.43 eV; (+1/0) shallow, under 0.01 eV from the conduction-band bottom by a hydrogen-like model. Not all of that is settled.", "The level (+3/+1) takes more than one electron at once (negative U), and there the charge +2 lies 0.31 eV higher by a hydrogen-like estimate.", "At a charge of +3, it has 4 Te at 2.57 to 2.63 Å. At a charge of +1, it has 3 Te at 2.66 Å and 1 Sb at 2.67 Å, and one Sb atom has moved 1.7 Å away from it.", "These energies put the crystal 1 meV per atom above its competing phases of other formulas, which is within the functional's error, so it is taken as level with them, which narrows the chemical potentials' range or fixes them. From its element at 0 K, whatever else that would form, it costs 1.02 eV less.", "No run was made at a negative charge, since the search stops where PBEsol shows no level of the defect's own for more electrons, so such a state isn't ruled out.", "No charge more negative than +1 was calculated. The defect may rearrange again to take more carriers, so which of those are stable isn't known.", "These numbers aren't settled, and are only for information. With the Fermi level at the valence-band top, the formation energy came out at 1.47 eV at a charge of 0. Counted from the valence-band top, the runs put the level (+1/0) at 0.70 eV.", "The chemical potentials rest on energies at 0 K in r²SCAN+rVV10, by our DFT code, of the elements, the host and any competing phases, each relaxed within its symmetry and searched for lower magnetic states in small cells. Those phases were picked from lists of known and predicted crystals by earlier calculations and learned potentials' estimates, so one may have been missed. Unmeasured cells that seem to be only the host with a little of the guest weren't counted.", "The potentials depend on a compound of which our lists have no measured structure. If it isn't really so stable, the defect would usually cost less."], "on HSE06": ["Our DFT code then relaxed the perfect cell and three of the defect's structures in HSE06, on the same lattice but without dispersion forces. The perfect cell's atoms moved by up to 0.04 Å, which gained 0.05 eV, and the defect's structures were given the same moves beforehand. The valence-band top and the gap of 0.72 eV are HSE06's by our DFT code for the crystal's own cell, whose atoms were relaxed likewise, but on a k-mesh and with its symmetry kept. That widened the gap by 0.02 eV.", "The study in r²SCAN has these doubts. No charge more negative than +1 was calculated. The defect may rearrange again to take more carriers, so which of those are stable isn't known. The hybrid started only from its structures, so a level beside a charge of 0 isn't settled here either.", "At each structure's end our DFT code searched for a lower electronic state, with the net spin free. The atoms were held in that search, so it can miss a state that is lower only once they have moved. For the states that count it found none more than 0.03 eV lower.", "With r²SCAN+rVV10, VASP also relaxed the states that are stable or nearly so in a larger supercell, of 120 atoms whose images lie 16.9 Å apart, and corrected them likewise. That changed their energies by +0.02 eV at +3, +0.06 eV at +2 and −0.08 eV at +1. In that cell they and the perfect crystal were last relaxed with four k-points in place of one, which by itself changed their energies by up to 0.09 eV, except that a state with a trapped or a widely spread carrier kept one, and takes that change from a state without it. HSE06 wasn't run in that cell, and its energies at those charges are given the same changes. Any other charge takes the change of the nearest one that was repeated.", "As the Fermi level rises through the gap, the defect's charge seems to go from +3 to +1, then 0. (+3/+1) lies 0.40 eV above the valence-band top and 0.32 eV below the conduction-band bottom. It takes more than one electron at once (negative U), and there the charge +2 lies 0.31 eV higher by a hydrogen-like estimate. (+1/0) is shallow: no supercell had that charge, and a hydrogen-like model with a calculated band mass of 0.19 free-electron masses binds it by under 0.01 eV. No negative state was found to be stable in the gap.", "Counting from the valence-band top, the study from r²SCAN+rVV10's energies, in HSE06's gap of 0.70 eV on r²SCAN's structure, has (+3/+1) at 0.38 eV; (+1/0) shallow, under 0.01 eV from the conduction-band bottom by a hydrogen-like model. Not all of that study's levels are settled.", "At a charge of +3, it has 4 Te at 2.57 to 2.62 Å. At a charge of +1, it has 3 Te at 2.66 Å and 1 Sb at 2.68 Å, and one Sb atom has moved 1.8 Å away from it.", "The defect's own relaxation in HSE06 gained 0.04 eV at +3, 0.01 eV at +2 and 0.02 eV at +1.", "No run was made at a charge of 0, so a deeper state there isn't ruled out. No run was made at a negative charge, since the search stops where PBEsol shows no level of the defect's own for more electrons, so such a state isn't ruled out."], "on DD-RSH-CAM": ["Our DFT code then relaxed the perfect cell and three of the defect's structures in DD-RSH-CAM, on the same lattice but without dispersion forces. The perfect cell's atoms moved by up to 0.02 Å, which gained 0.01 eV, and the defect's structures were given the same moves beforehand. The valence-band top and the gap of 0.56 eV are DD-RSH-CAM's by our DFT code for the crystal's own cell, whose atoms were relaxed likewise, but on a k-mesh and with its symmetry kept. That hardly changed the gap. DD-RSH-CAM's share of exact exchange falls from 100% at short range to 4% at long range, which is the inverse of the crystal's electronic permittivity, and is half way between at 0.4 Å.", "The study in r²SCAN has these doubts. No charge more negative than +1 was calculated. The defect may rearrange again to take more carriers, so which of those are stable isn't known. The hybrid started only from its structures, so a level beside a charge of 0 isn't settled here either.", "At each structure's end our DFT code searched for a lower electronic state, with the net spin free. The atoms were held in that search, so it can miss a state that is lower only once they have moved. For the states that count it found none more than 0.03 eV lower.", "With r²SCAN+rVV10, VASP also relaxed the states that are stable or nearly so in a larger supercell, of 120 atoms whose images lie 16.9 Å apart, and corrected them likewise. That changed their energies by +0.02 eV at +3, +0.06 eV at +2 and −0.08 eV at +1. In that cell they and the perfect crystal were last relaxed with four k-points in place of one, which by itself changed their energies by up to 0.09 eV, except that a state with a trapped or a widely spread carrier kept one, and takes that change from a state without it. DD-RSH-CAM wasn't run in that cell, and its energies at those charges are given the same changes. Any other charge takes the change of the nearest one that was repeated.", "As the Fermi level rises through the gap, the defect's charge seems to go from +3 to +1, then 0. (+3/+1) lies 0.27 eV above the valence-band top and 0.29 eV below the conduction-band bottom. It takes more than one electron at once (negative U), and there the charge +2 lies 0.28 eV higher by a hydrogen-like estimate. (+1/0) is shallow: no supercell had that charge, and a hydrogen-like model with a calculated band mass of 0.19 free-electron masses binds it by under 0.01 eV. No negative state was found to be stable in the gap.", "Counting from the valence-band top, the study from r²SCAN+rVV10's energies, in HSE06's gap of 0.7 eV, has (+3/+1) at 0.38 eV; (+1/0) shallow, under 0.01 eV from the conduction-band bottom by a hydrogen-like model. That puts (+3/+1) 0.32 eV below HSE06's conduction-band bottom. Not all of that study's levels are settled.", "At a charge of +3, it has 4 Te at 2.57 to 2.62 Å. At a charge of +1, it has 3 Te at 2.66 Å and 1 Sb at 2.69 Å, and one Sb atom has moved 1.8 Å away from it.", "The defect's own relaxation in DD-RSH-CAM gained 0.01 eV at +3, 0.01 eV at +2 and 0.02 eV at +1.", "No run was made at a charge of 0, so a deeper state there isn't ruled out. No run was made at a negative charge, since the search stops where PBEsol shows no level of the defect's own for more electrons, so such a state isn't ruled out. That near the valence-band top, and at so high a charge, (+3/+1) may not lie in the gap at all, given the error of the correction for the cell's size."]}, "run_times": ["HSE06 single point, with a search for lower states, in our DFT code (60 atoms): 15 s on one H200.", "HSE06 relaxation, with a search for lower states, in our DFT code, 3 runs (60 to 61 atoms): 15 to 26 s each on one H200.", "HSE06 band edges of the host in our DFT code (20 atoms): 23 s on 16 vCPUs (AMD EPYC).", "HSE06 relaxation of the host's own cell in our DFT code (20 atoms): 63 s on 8 vCPUs (AMD EPYC).", "HSE06 band edges of the host in our DFT code (20 atoms): 155 s on 8 vCPUs (Intel Xeon).", "HSE06 relaxation, with a search for lower states, in our DFT code (61 atoms): 480 s on 8 vCPUs (Intel Xeon).", "DD-RSH-CAM single point, with a search for lower states, in our DFT code (60 atoms): 30 s on one H200.", "DD-RSH-CAM relaxation, with a search for lower states, in our DFT code, 3 runs (60 to 61 atoms): 13 to 25 s each on one H200.", "DD-RSH-CAM band edges of the host in our DFT code (20 atoms): 44 s on 16 vCPUs (AMD EPYC).", "DD-RSH-CAM relaxation of the host's own cell in our DFT code (20 atoms): 223 s on 8 vCPUs (Intel Xeon).", "DD-RSH-CAM band edges of the host in our DFT code (20 atoms): 134 s on 8 vCPUs (Intel Xeon).", "DD-RSH-CAM relaxation, with a search for lower states, in our DFT code (61 atoms): 910 s on 8 vCPUs (AMD EPYC).", "HSE06 single point of a reference in our DFT code (1 atoms): 11 s on 8 vCPUs (AMD EPYC).", "r²SCAN+rVV10 single point, with a search for lower states, in our DFT code, 3 runs (60 to 61 atoms): 46 to 66 s each on 8 vCPUs (AMD EPYC).", "r²SCAN+rVV10 single point of a reference in our DFT code (1 atoms): 3 s on 8 vCPUs (AMD EPYC)."]}